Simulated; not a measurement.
{"formula": "GaTe", "space_group": "C2/m", "property": "doping limits", "method": {"name": "r²SCAN+rVV10 supercells of the charged native defects, at one k-point, corrected for their size, and set against HSE06's band edges", "program": "VASP 6.6.1, with our DFT code for the band edges and the permittivity, and pydefect 0.10.1 for the correction", "known_error": "Where two crystals' limits differed by 0.75 eV or more, the one with the lower value had reached the higher measured carrier density in 26 of 26 p-type pairs, mostly against three oxides, and 36 of 47 n-type ones, and in wide gaps the limits can be too hopeful by 0.7 eV or more."}, "notes": ["The limits are from vacancies of Ga and Te; the vacancy of a whole Ga₂ group; interstitial Ga and Te; the antisites Ga on Te and Te on Ga. Net charges are in brackets, with any spin. The elements' usual charges are no guide here, so each is taken with its electrons paired at growing charges of both signs, up to one that is too great for it, and beyond 4 only as far as its ions' full charges lead. Unpaired electrons are tried where one of those states has a level for them. A listed state needn't be the defect's stable one anywhere in the gap, and at a high charge may include carriers that the host traps beside it. A defect that rebuilds its bonds in a way that wasn't calculated may cost less, which would make a limit too hopeful. No group was calculated as an interstitial. The supercell has 48 atoms, and its images lie 10.7 Å apart. There, at one mean-value k-point, away from Γ, VASP relaxed 157 defect structures with PBEsol, and then, with r²SCAN+rVV10, each defect's best at each charge that it held. A relaxation stops, often at its first step in the second functional, once it is predicted to gain under 4 meV more in the first or 8 meV in the second, and that gain is counted. One that runs out of steps may have up to 50 meV left. The size correction (after Kumagai and Oba) uses a static permittivity of 7.7 to 12.3 by axis.", "A limit is the Fermi level at which the first of these native defects costs nothing, and says nothing of whether a dopant dissolves or is shallow.", "The remaining notes are on the crystal's structure and ground state.", "The gap in r²SCAN+rVV10 is typically 20 to 30% too narrow, by our tests."], "structure": {"cell": {"a": 17.595, "b": 4.084, "c": 10.543, "beta": 105.3}, "sites": [["Ga", "4i", 0.0629, 0, 0.0824], ["Ga", "4i", 0.2604, 0, 0.6986], ["Ga", "4i", 0.3623, 0, 0.583], ["Te", "4i", 0.0409, 0, 0.3253], ["Te", "4i", 0.3395, 0, 0.3249], ["Te", "4i", 0.345, 0, 0.9482]], "relaxed_in": "r²SCAN+rVV10", "starting_structure": "a measured one from the Crystallography Open Database"}, "values": {"host_band_gap_eV": 1.68, "p_type_limit_above_valence_band_eV": -0.96, "n_type_limit_below_conduction_band_eV": 0.05, "growth_for_these_limits": "the best for each doping"}, "ground_state": {"method": "r²SCAN+rVV10", "program": "our DFT code", "energy_above_hull_meV_per_atom": 0, "magnetic_order": "none"}, "notes_on_the_results": {"notes": ["Aligned by the mean electrostatic potential, HSE06's valence-band top lies 0.16 eV below r²SCAN+rVV10's, and its conduction-band bottom 0.24 eV above r²SCAN+rVV10's, whose gap is 1.28 eV with the supercell's settings. These values leave out spin–orbit coupling, which narrows the ground state's gap by 0.05 eV. The chemical potentials are bounded by the crystal's competing phases, calculated in our DFT code with r²SCAN+rVV10 at 0 K. Any lower form of its own formula is ignored.", "p-type limit: −0.96 eV, counted from the valence-band top into the gap, and so inside the band. Only with the Fermi level there would interstitial Ga (3+) cost nothing. This is in the growth that favours p-type doping most, with chemical potentials, counted from the elements at 0 K, of −0.58 eV for Ga and −0.25 eV for Te, in equilibrium with solid Ga₇Te₁₀ from the Materials Project.", "In that growth, with the Fermi level at the valence-band top, the formation energies, in the order in which the donors would pin it, are 2.88 eV for interstitial Ga (3+), 2.90 eV for Te on Ga (3+), 2.05 eV for interstitial Ga (2+, spin 1/2), 4.18 eV for interstitial Te (4+), 2.12 eV for Te on Ga (2+, spin 1/2), 2.15 eV for interstitial Te (2+), 3.29 eV for interstitial Te (3+, spin 1/2), 1.15 eV for interstitial Ga (+), 2.47 eV for the Te vacancy (2+), 3.77 eV for Ga on Te (3+), 2.70 eV for the Ga vacancy (2+, spin 1/2), 1.57 eV for Te on Ga (+), 3.15 eV for the Ga₂ vacancy (2+), 3.76 eV for Ga on Te (2+, spin 1/2), 2.11 eV for the Ga vacancy (+), 2.40 eV for interstitial Te (+, spin 1/2), 2.61 eV for the Te vacancy (+, spin 1/2), 2.91 eV for Ga on Te (+) and 3.00 eV for the Ga₂ vacancy (+, spin 1/2). Where a defect costs more at a greater charge, by these energies it never takes that charge with the Fermi level in the gap. Interstitial Ga (3+) has 6 Te at 3.00 to 3.09 Å and 2 Ga at 3.08 Å.", "n-type limit: 0.05 eV, counted from the conduction-band bottom into the gap. With the Fermi level there, the Ga vacancy (3−) and Ga on Te (2−, spin 1/2) cost nothing. By HSE06's edges that is too near the edge to tell whether n-type doping is hindered. This is in the growth that favours n-type doping most, with chemical potentials, counted from the elements at 0 K, of 0.00 eV for Ga and −0.83 eV for Te, in equilibrium with elemental Ga.", "In that growth, with the Fermi level at the conduction-band bottom, the formation energies, in the order in which the acceptors would pin it, are −0.14 eV for the Ga vacancy (3−), −0.09 eV for Ga on Te (2−, spin 1/2), −0.12 eV for Ga on Te (3−), 0.04 eV for Ga on Te (−), 0.32 eV for the Ga₂ vacancy (4−), 0.17 eV for the Ga vacancy (2−, spin 1/2), 0.27 eV for the Te vacancy (2−), 0.47 eV for the Te vacancy (3−, spin 1/2), 0.63 eV for the Te vacancy (4−), 0.80 eV for the Ga₂ vacancy (3−, spin 1/2), 1.64 eV for Te on Ga (3−), 0.59 eV for the Ga vacancy (−), 3.07 eV for Te on Ga (5−), 2.61 eV for Te on Ga (4−, spin 1/2), 1.58 eV for the Ga₂ vacancy (2−, spin 1), 3.23 eV for interstitial Te (4−), 0.93 eV for the Te vacancy (−, spin 1/2), 1.91 eV for Te on Ga (2−, spin 1/2), 2.95 eV for interstitial Te (3−, spin 1/2), 2.99 eV for interstitial Ga (3−), 2.53 eV for interstitial Ga (2−, spin 1/2), 2.85 eV for interstitial Te (2−), 1.88 eV for Te on Ga (−), 2.60 eV for interstitial Ga (−), 2.93 eV for the Ga₂ vacancy (−, spin 3/2) and 3.25 eV for interstitial Te (−, spin 1/2). Where a defect costs more at a greater charge, by these energies it never takes that charge with the Fermi level in the gap. For a lower form of interstitial Ga (3−) there is only a rough estimate from PBEsol, by which it would pin the Fermi level later. Around the Ga vacancy (3−), one Ga atom nearby moves 1.2 Å, to lie between two empty sites, and then has 6 Te at 3.08 to 3.52 Å and 3 Ga at 3.73 Å.", "The Ga vacancy (3+), the Te vacancy (4+), the Te vacancy (3+), the Ga₂ vacancy (4+), the Ga₂ vacancy (3+), Ga on Te (5+) and Ga on Te (4+) are left out, since each doesn't hold that charge here, and takes electrons from the valence band or from distant atoms. The Ga₂ vacancy (6−) and the Ga₂ vacancy (5−) are left out, since each doesn't hold that charge here, and gives electrons to the conduction band or to distant atoms. Whether a defect holds a charge was tested only in PBEsol or r²SCAN, so a state that is left out might be held with the Fermi level between r²SCAN's band edge and HSE06's. Both limits lie beyond r²SCAN's own band edges, so such a state could pin the Fermi level sooner. A hole or an electron in a wide orbital that is made of a band's own states is taken to move with that band's edge from r²SCAN to HSE06. The formation energies above include that change, which is 0.32 eV for the Ga vacancy (+), 0.49 eV for the Ga vacancy (2+, spin 1/2), 0.32 eV for interstitial Ga (3+), 0.16 eV for interstitial Ga (2+, spin 1/2), 0.32 eV for interstitial Te (4+), 0.16 eV for interstitial Te (3+, spin 1/2), 0.32 eV for Te on Ga (3+), 0.16 eV for Te on Ga (2+, spin 1/2), 0.16 eV for the Ga₂ vacancy (−, spin 3/2), 0.47 eV for interstitial Ga (−) and 0.24 eV for Te on Ga (4−, spin 1/2). Far inside a band, a charge state that wasn't calculated can form first. So may one that the defect doesn't hold at the band's edge. Such a limit can therefore be too hopeful, by up to about 1 eV."]}, "run_times": {"this_property": ["Our DFT code, r²SCAN single point, 2 runs (12 atoms): 7 s (36 k-points) and 12 s (120 k-points) on 4 vCPUs (AMD EPYC).", "Our DFT code, r²SCAN single point with band energies (12 atoms, 36 k-points, bands at 63 k-points): 13 s on 16 vCPUs (AMD EPYC).", "Our DFT code, r²SCAN single point with band energies, 4 runs (12 atoms): from 7 s (36 k-points, bands at 11 k-points) to 15 s (60 k-points, bands at 4 k-points) on 4 vCPUs (AMD EPYC), summing to 44 s.", "Our DFT code, HSE06 single point with band energies (12 atoms, 60 k-points, bands at 5 k-points): 2.7 min on 32 vCPUs (AMD EPYC).", "Our DFT code, r²SCAN DFPT Γ-point phonons, permittivity and Born charges with their ground state (12 atoms, 60 k-points, further k-points of its own for the field's response): 3.0 min on 16 vCPUs (AMD EPYC).", "pydefect, finite-size charge corrections, 205 runs: 1 to 4 s each on 4 vCPUs, summing to 9.0 min.", "Its runs, timed or not, include those on the perfect crystal, and any on an element, but not those behind its hull of competing phases."]}}